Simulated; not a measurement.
{"series": "on α-cristobalite SiO₂(101) with 4.9 single silanols per nm²: M(OEt)₅ binds at O–H and loses OEt as EtOH", "what_changes": "the central atom M", "about": "These values are gathered from the members' own records, and the series may have further members that aren't given here. A pair of members is compared in the methods that have both. The methods disagree on it if two put it in opposite orders, each by more than any stated margin, and it's otherwise too close to tell if one is within that margin. Signs are counted likewise. A percentage is null where the mean size is within the margin. Agreement between methods doesn't show that they're right.", "quantities": [{"quantity": "the barrier from the lowest earlier minimum on the surface to the saddle, in eV", "methods_and_checks": ["Plane-wave PAW DFT on slabs in VASP 6.6.1, with no zero-point terms. A learned potential proposed the structures, r²SCAN+rVV10 converged them, and any other method is a single point on those. This sort of step missed our check against measurements. Against 4 measured apparent activation energies, of silanes with silica's OH and of water with Al–CH₃, with zero-point terms added, r²SCAN+rVV10 was off by 0.27 eV on average (31% of their mean size), and too low in 2. On the same structures the error was 0.26 eV (30%) in HSE06-D3(BJ), 0.28 eV (33%) in rev-vdW-DF2, 0.48 eV (56%) in RPBE. Of 5 differences over 0.3 eV between those cases, r²SCAN+rVV10 had the right sign in 3, and was off by 0.45 eV (55%) on average. One reference was measured in supercritical CO₂, and one is our slope through two measured rates. No barrier of a metal precursor, or on a nitride, was checked. As a rough test of energies, one molecule's ligand exchanges in r²SCAN+rVV10 released this share of a whole cycle's measured heat, which includes the film's condensation: 72% for Al₂O₃. These checks, and any counts of repeated searches, are from calculations in our DFT code, another code. On our DFT code's structures for 81 cases, VASP's barriers and energies differed from that code's by a mean 0.016 eV in r²SCAN+rVV10 (1.4% of their mean size), by 0.009 eV or less in HSE06-D3(BJ) and RPBE (under 1%), and by 0.031 eV in rev-vdW-DF2 (3%). In the 38 quickest of 64 cases that were repeated whole, r²SCAN+rVV10's values differed by a median 0.013 eV (1%). But three of those searches ended with another path or site, and had values up to fourfold, or 1.5 eV, apart. RPBE has no dispersion term, so can put a state that dispersion binds, as it does a large adsorbed molecule, far too high. The methods' agreement is therefore also counted without it. A value “on a cluster” is a hybrid's on the slab, corrected to the named method on a cluster that is cut from it, and so isn't independent of that hybrid's."], "members": [{"member": "Nb (monomer)", "r²SCAN+rVV10": 0.03, "HSE06-D3(BJ)": 0.03, "rev-vdW-DF2": 0.02, "RPBE": 0.13, "ωB97M-V on a cluster": 0.08}, {"member": "Ta (monomer)", "note": "Its own record lists a doubt. Its largest rise ends at a product far above its lowest.", "r²SCAN+rVV10": 0.01, "HSE06-D3(BJ)": 0.02, "rev-vdW-DF2": 0.0, "RPBE": 0.07, "ωB97M-V on a cluster": 0.06}], "agreement": {"margin": 0.03, "all methods but RPBE and ωB97M-V on a cluster": {"on_each_member's_sign": {"agree": 0, "disagree": 0, "too_close_to_tell": 2}, "on_each_pair's_order": {"agree": 0, "disagree": 0, "too_close_to_tell": 1}}, "all methods": {"on_each_member's_sign": {"agree": 0, "disagree": 0, "too_close_to_tell": 2}, "on_each_pair's_order": {"agree": 0, "disagree": 0, "too_close_to_tell": 1}}, "HSE06-D3(BJ) against r²SCAN+rVV10": {"on_each_member's_sign": {"agree": 0, "disagree": 0, "too_close_to_tell": 2}, "on_each_pair's_order": {"agree": 0, "disagree": 0, "too_close_to_tell": 1}, "mean_difference": 0.005, "mean_absolute_difference_as_percent_of_the_mean_size": null, "mean_absolute_difference_in_changes_between_members_as_percent_of_their_mean_size": null}, "rev-vdW-DF2 against r²SCAN+rVV10": {"on_each_member's_sign": {"agree": 0, "disagree": 0, "too_close_to_tell": 2}, "on_each_pair's_order": {"agree": 0, "disagree": 0, "too_close_to_tell": 1}, "mean_difference": -0.01, "mean_absolute_difference_as_percent_of_the_mean_size": null, "mean_absolute_difference_in_changes_between_members_as_percent_of_their_mean_size": null}, "RPBE against r²SCAN+rVV10": {"on_each_member's_sign": {"agree": 0, "disagree": 0, "too_close_to_tell": 2}, "on_each_pair's_order": {"agree": 0, "disagree": 0, "too_close_to_tell": 1}, "mean_difference": 0.08, "mean_absolute_difference_as_percent_of_the_mean_size": null, "mean_absolute_difference_in_changes_between_members_as_percent_of_their_mean_size": null}, "ωB97M-V on a cluster against r²SCAN+rVV10": {"on_each_member's_sign": {"agree": 0, "disagree": 0, "too_close_to_tell": 2}, "on_each_pair's_order": {"agree": 0, "disagree": 0, "too_close_to_tell": 1}, "mean_difference": 0.05, "mean_absolute_difference_as_percent_of_the_mean_size": null, "mean_absolute_difference_in_changes_between_members_as_percent_of_their_mean_size": null}}}, {"quantity": "the largest rise on the whole way from the reactants to the products, any desorption included, in eV", "methods_and_checks": ["Plane-wave PAW DFT on slabs in VASP 6.6.1, with no zero-point terms. A learned potential proposed the structures, r²SCAN+rVV10 converged them, and any other method is a single point on those. This sort of step missed our check against measurements. Against 4 measured apparent activation energies, of silanes with silica's OH and of water with Al–CH₃, with zero-point terms added, r²SCAN+rVV10 was off by 0.27 eV on average (31% of their mean size), and too low in 2. On the same structures the error was 0.26 eV (30%) in HSE06-D3(BJ), 0.28 eV (33%) in rev-vdW-DF2, 0.48 eV (56%) in RPBE. Of 5 differences over 0.3 eV between those cases, r²SCAN+rVV10 had the right sign in 3, and was off by 0.45 eV (55%) on average. One reference was measured in supercritical CO₂, and one is our slope through two measured rates. No barrier of a metal precursor, or on a nitride, was checked. As a rough test of energies, one molecule's ligand exchanges in r²SCAN+rVV10 released this share of a whole cycle's measured heat, which includes the film's condensation: 72% for Al₂O₃. These checks, and any counts of repeated searches, are from calculations in our DFT code, another code. On our DFT code's structures for 81 cases, VASP's barriers and energies differed from that code's by a mean 0.016 eV in r²SCAN+rVV10 (1.4% of their mean size), by 0.009 eV or less in HSE06-D3(BJ) and RPBE (under 1%), and by 0.031 eV in rev-vdW-DF2 (3%). In the 38 quickest of 64 cases that were repeated whole, r²SCAN+rVV10's values differed by a median 0.013 eV (1%). But three of those searches ended with another path or site, and had values up to fourfold, or 1.5 eV, apart. RPBE has no dispersion term, so can put a state that dispersion binds, as it does a large adsorbed molecule, far too high. The methods' agreement is therefore also counted without it. A value “on a cluster” is a hybrid's on the slab, corrected to the named method on a cluster that is cut from it, and so isn't independent of that hybrid's."], "members": [{"member": "Nb (monomer)", "r²SCAN+rVV10": 1.03, "HSE06-D3(BJ)": 0.88, "rev-vdW-DF2": 0.96, "RPBE": 0.5, "ωB97M-V on a cluster": 0.98}, {"member": "Ta (monomer)", "note": "Its own record lists a doubt. Its largest rise ends at a product far above its lowest.", "r²SCAN+rVV10": 1.17, "HSE06-D3(BJ)": 1.01, "rev-vdW-DF2": 1.08, "RPBE": 0.49, "ωB97M-V on a cluster": 1.14}], "agreement": {"margin": 0.03, "all methods but RPBE and ωB97M-V on a cluster": {"on_each_member's_sign": {"agree": 2, "disagree": 0}, "on_each_pair's_order": {"agree": 1, "disagree": 0}}, "all methods": {"on_each_member's_sign": {"agree": 2, "disagree": 0}, "on_each_pair's_order": {"agree": 0, "disagree": 0, "too_close_to_tell": 1}}, "HSE06-D3(BJ) against r²SCAN+rVV10": {"on_each_member's_sign": {"agree": 2, "disagree": 0}, "on_each_pair's_order": {"agree": 1, "disagree": 0}, "mean_difference": -0.155, "mean_absolute_difference_as_percent_of_the_mean_size": 14.1, "mean_absolute_difference_in_changes_between_members_as_percent_of_their_mean_size": 7.1}, "rev-vdW-DF2 against r²SCAN+rVV10": {"on_each_member's_sign": {"agree": 2, "disagree": 0}, "on_each_pair's_order": {"agree": 1, "disagree": 0}, "mean_difference": -0.08, "mean_absolute_difference_as_percent_of_the_mean_size": 7.3, "mean_absolute_difference_in_changes_between_members_as_percent_of_their_mean_size": 14.3}, "RPBE against r²SCAN+rVV10": {"on_each_member's_sign": {"agree": 2, "disagree": 0}, "on_each_pair's_order": {"agree": 0, "disagree": 0, "too_close_to_tell": 1}, "mean_difference": -0.605, "mean_absolute_difference_as_percent_of_the_mean_size": 55.0, "mean_absolute_difference_in_changes_between_members_as_percent_of_their_mean_size": 107.1}, "ωB97M-V on a cluster against r²SCAN+rVV10": {"on_each_member's_sign": {"agree": 2, "disagree": 0}, "on_each_pair's_order": {"agree": 1, "disagree": 0}, "mean_difference": -0.04, "mean_absolute_difference_as_percent_of_the_mean_size": 3.6, "mean_absolute_difference_in_changes_between_members_as_percent_of_their_mean_size": 14.3}}}, {"quantity": "the saddle's energy from the gas, in eV", "methods_and_checks": ["Plane-wave PAW DFT on slabs in VASP 6.6.1, with no zero-point terms. A learned potential proposed the structures, r²SCAN+rVV10 converged them, and any other method is a single point on those. This sort of step missed our check against measurements. Against 4 measured apparent activation energies, of silanes with silica's OH and of water with Al–CH₃, with zero-point terms added, r²SCAN+rVV10 was off by 0.27 eV on average (31% of their mean size), and too low in 2. On the same structures the error was 0.26 eV (30%) in HSE06-D3(BJ), 0.28 eV (33%) in rev-vdW-DF2, 0.48 eV (56%) in RPBE. Of 5 differences over 0.3 eV between those cases, r²SCAN+rVV10 had the right sign in 3, and was off by 0.45 eV (55%) on average. One reference was measured in supercritical CO₂, and one is our slope through two measured rates. No barrier of a metal precursor, or on a nitride, was checked. As a rough test of energies, one molecule's ligand exchanges in r²SCAN+rVV10 released this share of a whole cycle's measured heat, which includes the film's condensation: 72% for Al₂O₃. These checks, and any counts of repeated searches, are from calculations in our DFT code, another code. On our DFT code's structures for 81 cases, VASP's barriers and energies differed from that code's by a mean 0.016 eV in r²SCAN+rVV10 (1.4% of their mean size), by 0.009 eV or less in HSE06-D3(BJ) and RPBE (under 1%), and by 0.031 eV in rev-vdW-DF2 (3%). In the 38 quickest of 64 cases that were repeated whole, r²SCAN+rVV10's values differed by a median 0.013 eV (1%). But three of those searches ended with another path or site, and had values up to fourfold, or 1.5 eV, apart. RPBE has no dispersion term, so can put a state that dispersion binds, as it does a large adsorbed molecule, far too high. The methods' agreement is therefore also counted without it. A value “on a cluster” is a hybrid's on the slab, corrected to the named method on a cluster that is cut from it, and so isn't independent of that hybrid's."], "members": [{"member": "Nb (monomer)", "r²SCAN+rVV10": -1.57, "HSE06-D3(BJ)": -1.52, "rev-vdW-DF2": -1.43, "RPBE": 0.5, "ωB97M-V on a cluster": -1.53}, {"member": "Ta (monomer)", "note": "Its own record lists a doubt. Its largest rise ends at a product far above its lowest.", "r²SCAN+rVV10": -1.66, "HSE06-D3(BJ)": -1.62, "rev-vdW-DF2": -1.51, "RPBE": 0.49, "ωB97M-V on a cluster": -1.63}], "agreement": {"margin": 0.03, "all methods but RPBE and ωB97M-V on a cluster": {"on_each_member's_sign": {"agree": 2, "disagree": 0}, "on_each_pair's_order": {"agree": 1, "disagree": 0}}, "all methods": {"on_each_member's_sign": {"agree": 0, "disagree": 2}, "on_each_pair's_order": {"agree": 0, "disagree": 0, "too_close_to_tell": 1}}, "HSE06-D3(BJ) against r²SCAN+rVV10": {"on_each_member's_sign": {"agree": 2, "disagree": 0}, "on_each_pair's_order": {"agree": 1, "disagree": 0}, "mean_difference": 0.045, "mean_absolute_difference_as_percent_of_the_mean_size": 2.8, "mean_absolute_difference_in_changes_between_members_as_percent_of_their_mean_size": 11.1}, "rev-vdW-DF2 against r²SCAN+rVV10": {"on_each_member's_sign": {"agree": 2, "disagree": 0}, "on_each_pair's_order": {"agree": 1, "disagree": 0}, "mean_difference": 0.145, "mean_absolute_difference_as_percent_of_the_mean_size": 9.0, "mean_absolute_difference_in_changes_between_members_as_percent_of_their_mean_size": 11.1}, "RPBE against r²SCAN+rVV10": {"on_each_member's_sign": {"agree": 0, "disagree": 2}, "on_each_pair's_order": {"agree": 0, "disagree": 0, "too_close_to_tell": 1}, "mean_difference": 2.11, "mean_absolute_difference_as_percent_of_the_mean_size": 130.7, "mean_absolute_difference_in_changes_between_members_as_percent_of_their_mean_size": 88.9}, "ωB97M-V on a cluster against r²SCAN+rVV10": {"on_each_member's_sign": {"agree": 2, "disagree": 0}, "on_each_pair's_order": {"agree": 1, "disagree": 0}, "mean_difference": 0.035, "mean_absolute_difference_as_percent_of_the_mean_size": 2.2, "mean_absolute_difference_in_changes_between_members_as_percent_of_their_mean_size": 11.1}}}, {"quantity": "the adsorption energy, in eV", "methods_and_checks": ["Plane-wave PAW DFT on slabs in VASP 6.6.1, with no zero-point terms. A learned potential proposed the structures, r²SCAN+rVV10 converged them, and any other method is a single point on those. This sort of step missed our check against measurements. Against 4 measured apparent activation energies, of silanes with silica's OH and of water with Al–CH₃, with zero-point terms added, r²SCAN+rVV10 was off by 0.27 eV on average (31% of their mean size), and too low in 2. On the same structures the error was 0.26 eV (30%) in HSE06-D3(BJ), 0.28 eV (33%) in rev-vdW-DF2, 0.48 eV (56%) in RPBE. Of 5 differences over 0.3 eV between those cases, r²SCAN+rVV10 had the right sign in 3, and was off by 0.45 eV (55%) on average. One reference was measured in supercritical CO₂, and one is our slope through two measured rates. No barrier of a metal precursor, or on a nitride, was checked. As a rough test of energies, one molecule's ligand exchanges in r²SCAN+rVV10 released this share of a whole cycle's measured heat, which includes the film's condensation: 72% for Al₂O₃. These checks, and any counts of repeated searches, are from calculations in our DFT code, another code. On our DFT code's structures for 81 cases, VASP's barriers and energies differed from that code's by a mean 0.016 eV in r²SCAN+rVV10 (1.4% of their mean size), by 0.009 eV or less in HSE06-D3(BJ) and RPBE (under 1%), and by 0.031 eV in rev-vdW-DF2 (3%). In the 38 quickest of 64 cases that were repeated whole, r²SCAN+rVV10's values differed by a median 0.013 eV (1%). But three of those searches ended with another path or site, and had values up to fourfold, or 1.5 eV, apart. RPBE has no dispersion term, so can put a state that dispersion binds, as it does a large adsorbed molecule, far too high. The methods' agreement is therefore also counted without it. A value “on a cluster” is a hybrid's on the slab, corrected to the named method on a cluster that is cut from it, and so isn't independent of that hybrid's."], "members": [{"member": "Nb (monomer)", "r²SCAN+rVV10": -1.6, "HSE06-D3(BJ)": -1.55, "rev-vdW-DF2": -1.45, "RPBE": 0.37, "ωB97M-V on a cluster": -1.61}, {"member": "Ta (monomer)", "note": "Its own record lists a doubt. Its largest rise ends at a product far above its lowest.", "r²SCAN+rVV10": -1.67, "HSE06-D3(BJ)": -1.64, "rev-vdW-DF2": -1.51, "RPBE": 0.42, "ωB97M-V on a cluster": -1.69}], "agreement": {"margin": 0.03, "all methods but RPBE and ωB97M-V on a cluster": {"on_each_member's_sign": {"agree": 2, "disagree": 0}, "on_each_pair's_order": {"agree": 1, "disagree": 0}}, "all methods": {"on_each_member's_sign": {"agree": 0, "disagree": 2}, "on_each_pair's_order": {"agree": 0, "disagree": 1}}, "HSE06-D3(BJ) against r²SCAN+rVV10": {"on_each_member's_sign": {"agree": 2, "disagree": 0}, "on_each_pair's_order": {"agree": 1, "disagree": 0}, "mean_difference": 0.04, "mean_absolute_difference_as_percent_of_the_mean_size": 2.4, "mean_absolute_difference_in_changes_between_members_as_percent_of_their_mean_size": 28.6}, "rev-vdW-DF2 against r²SCAN+rVV10": {"on_each_member's_sign": {"agree": 2, "disagree": 0}, "on_each_pair's_order": {"agree": 1, "disagree": 0}, "mean_difference": 0.155, "mean_absolute_difference_as_percent_of_the_mean_size": 9.5, "mean_absolute_difference_in_changes_between_members_as_percent_of_their_mean_size": 14.3}, "RPBE against r²SCAN+rVV10": {"on_each_member's_sign": {"agree": 0, "disagree": 2}, "on_each_pair's_order": {"agree": 0, "disagree": 1}, "mean_difference": 2.03, "mean_absolute_difference_as_percent_of_the_mean_size": 124.2, "mean_absolute_difference_in_changes_between_members_as_percent_of_their_mean_size": 171.4}, "ωB97M-V on a cluster against r²SCAN+rVV10": {"on_each_member's_sign": {"agree": 2, "disagree": 0}, "on_each_pair's_order": {"agree": 1, "disagree": 0}, "mean_difference": -0.015, "mean_absolute_difference_as_percent_of_the_mean_size": 0.9, "mean_absolute_difference_in_changes_between_members_as_percent_of_their_mean_size": 14.3}}}, {"quantity": "the reaction energy, in eV", "methods_and_checks": ["Plane-wave PAW DFT on slabs in VASP 6.6.1, with no zero-point terms. A learned potential proposed the structures, r²SCAN+rVV10 converged them, and any other method is a single point on those. This sort of step missed our check against measurements. Against 4 measured apparent activation energies, of silanes with silica's OH and of water with Al–CH₃, with zero-point terms added, r²SCAN+rVV10 was off by 0.27 eV on average (31% of their mean size), and too low in 2. On the same structures the error was 0.26 eV (30%) in HSE06-D3(BJ), 0.28 eV (33%) in rev-vdW-DF2, 0.48 eV (56%) in RPBE. Of 5 differences over 0.3 eV between those cases, r²SCAN+rVV10 had the right sign in 3, and was off by 0.45 eV (55%) on average. One reference was measured in supercritical CO₂, and one is our slope through two measured rates. No barrier of a metal precursor, or on a nitride, was checked. As a rough test of energies, one molecule's ligand exchanges in r²SCAN+rVV10 released this share of a whole cycle's measured heat, which includes the film's condensation: 72% for Al₂O₃. These checks, and any counts of repeated searches, are from calculations in our DFT code, another code. On our DFT code's structures for 81 cases, VASP's barriers and energies differed from that code's by a mean 0.016 eV in r²SCAN+rVV10 (1.4% of their mean size), by 0.009 eV or less in HSE06-D3(BJ) and RPBE (under 1%), and by 0.031 eV in rev-vdW-DF2 (3%). In the 38 quickest of 64 cases that were repeated whole, r²SCAN+rVV10's values differed by a median 0.013 eV (1%). But three of those searches ended with another path or site, and had values up to fourfold, or 1.5 eV, apart. RPBE has no dispersion term, so can put a state that dispersion binds, as it does a large adsorbed molecule, far too high. The methods' agreement is therefore also counted without it. A value “on a cluster” is a hybrid's on the slab, corrected to the named method on a cluster that is cut from it, and so isn't independent of that hybrid's."], "members": [{"member": "Nb (monomer)", "note": "In RPBE another of its products lies lower.", "r²SCAN+rVV10": -1.39, "HSE06-D3(BJ)": -1.4, "rev-vdW-DF2": -1.22, "RPBE": 0.23}, {"member": "Ta (monomer)", "note": "Its own record lists a doubt. In RPBE another of its products lies lower. Its largest rise ends at a product far above its lowest.", "r²SCAN+rVV10": -1.46, "HSE06-D3(BJ)": -1.49, "rev-vdW-DF2": -1.28, "RPBE": 0.1}], "agreement": {"margin": 0.03, "all methods but RPBE": {"on_each_member's_sign": {"agree": 2, "disagree": 0}, "on_each_pair's_order": {"agree": 1, "disagree": 0}}, "all methods": {"on_each_member's_sign": {"agree": 0, "disagree": 2}, "on_each_pair's_order": {"agree": 1, "disagree": 0}}, "HSE06-D3(BJ) against r²SCAN+rVV10": {"on_each_member's_sign": {"agree": 2, "disagree": 0}, "on_each_pair's_order": {"agree": 1, "disagree": 0}, "mean_difference": -0.02, "mean_absolute_difference_as_percent_of_the_mean_size": 1.4, "mean_absolute_difference_in_changes_between_members_as_percent_of_their_mean_size": 28.6}, "rev-vdW-DF2 against r²SCAN+rVV10": {"on_each_member's_sign": {"agree": 2, "disagree": 0}, "on_each_pair's_order": {"agree": 1, "disagree": 0}, "mean_difference": 0.175, "mean_absolute_difference_as_percent_of_the_mean_size": 12.3, "mean_absolute_difference_in_changes_between_members_as_percent_of_their_mean_size": 14.3}, "RPBE against r²SCAN+rVV10": {"on_each_member's_sign": {"agree": 0, "disagree": 2}, "on_each_pair's_order": {"agree": 1, "disagree": 0}, "mean_difference": 1.59, "mean_absolute_difference_as_percent_of_the_mean_size": 111.6, "mean_absolute_difference_in_changes_between_members_as_percent_of_their_mean_size": 85.7}}}]}